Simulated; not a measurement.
{"material": "Hf0.5Zr0.5O2 with Lu on 6.25% of the cation sites and Ta on 6.25% of the cation sites, stress-free", "wanted": "its permittivity, stiffness and piezoelectric constants", "series": ["Hf0.5Zr0.5O2 with 2 X on cation sites and 2 Ta on cation sites, in a cell of 32 formula units, stress-free: the element X changes", "Hf0.5Zr0.5O2 with n Lu on cation sites and n Ta on cation sites, in a cell of 32 formula units, stress-free: the number n changes", "Fluorite oxides with 2 Lu on cation sites and 2 Ta on cation sites, in a cell of 32 formula units, stress-free: the host changes"], "method": "Plane-wave PAW DFT in our DFT code, at 0 K, in a neutral periodic cell of 32 formula units, Hf14Zr14Lu2Ta2O64, with a smooth cutoff centred at 570 eV (510 in HSE06). Structures were searched with the learned potential PET-MAD, and relaxed on the forces of r²SCAN+rVV10. The cations are in one fixed quasi-random arrangement. The search for the tetragonal phase leans against forms in which Hf and Zr lose their eighth bond, so such a form can lie lower. The cell's edges are relaxed and its angles held, but for the monoclinic one. Values in r²SCAN, PBEsol, LDA and HSE06 are each relaxed again in that functional, on its own lattice. Gaps are between the last filled and the first empty level on four k-points that include Γ, after a search for lower electronic states. Optical permittivities and Born charges are by perturbation theory, on k-points that our DFT code refines. The ions' harmonic response, the stiffness and the Berry phases are by finite differences on the k-point (¼, ¼, ¼), and in HSE06 on those four points.", "definitions": "Permittivities are relative and at fixed strain, stiffnesses are at fixed field, and piezoelectric constants are the proper ones. All are those of one domain, with no part from moving walls, hopping defects or a change of phase. Axes 1, 2 and 3 are x, y and z, which lie along or near each cell's a, b and c. In the polar phase a is the long axis, and c points along the polarisation as counted from the fluorite structure. The tetragonal phase has a cell like the fluorite's, and its fourfold axis is that of its largest shift, which is usually a. d33f is along c, with the plane across it clamped. A mean is a third of the trace. The effective polar frequency is that at which one vibration with all the Born charges' strength would give the ions' part of the permittivity. The shifts are means along axis 3, for a field or a strain along it, and linearity is tested only there. Coordinations are Hoppe's effective ones.", "known_errors": ["Mean errors of r²SCAN+rVV10 against measurements at room temperature, with marks that were set beforehand: monoclinic and polar fluorites' static permittivity, 17% on 4 values (mark 25%); bulk yttria-stabilised zirconia's static permittivity, 21% on 4 values (mark 20%) and 44% on 1 change with doping, which misses; doped tetragonal and cubic films' static permittivity, 41% on 6 values (mark 25%), which misses; yttria-stabilised zirconia's optical permittivity, 9% on 1 value (mark 10%).", "For HfO2 and its alloys alone, the sizes were off by these amounts: static permittivity −31 to +145% (8 values).", "For ZrO2 and its alloys alone, the sizes were off by these amounts: static permittivity −11 to +27% (6 values); optical permittivity +9% (1 value).", "Laboratories differ by up to about half on these permittivities. Stiffnesses, piezoelectric constants, strained films and uncompensated vacancies weren't checked against measurements.", "Against denser k-meshes, in one or two doped cells, the semilocal permittivities, stiffnesses and e33 moved by 0.2% at most, and the shears' e by under 2%, but the one k-point splits tetragonal HfO2's two equal principal values by up to 6%.", "In 16 polar cells VASP, along our DFT code's patterns of shifts, differed on average by 2.9% in the ions' part of ε33, 3.7% in e33 and 0.6% in C33.", "In 3 doped hafnias, the standard deviation between two or three quasi-random arrangements was 0 to 2% in the monoclinic phase's mean static permittivity, 1 to 5% in the polar one's, 18 to 39% in the tetragonal one's and 7 to 43% in e33.", "In 5 doped zirconias, the standard deviation between two or three quasi-random arrangements was 0 to 1% in the monoclinic phase's mean static permittivity, 1 to 10% in the polar one's, 2 to 7% in the tetragonal one's and 3 to 32% in e33."], "doubts": ["Some of these results are doubtful; see the notes after them."], "phases": {"polar orthorhombic (Pca2₁)": {"mean_static_permittivity": {"r²SCAN+rVV10": 23.1, "r²SCAN": 24.0, "PBEsol": 24.5, "LDA": 23.0, "HSE06": 23.0}, "static_permittivity_11_22_33": {"r²SCAN+rVV10": [20.4, 25.3, 23.8], "r²SCAN": [20.9, 26.4, 24.7], "PBEsol": [21.6, 27.3, 24.6], "LDA": [20.4, 25.5, 23.0], "HSE06": [20.0, 25.2, 23.9]}, "mean_optical_permittivity": {"r²SCAN+rVV10": 4.91, "r²SCAN": 4.89, "PBEsol": 5.35, "LDA": 5.35, "HSE06": 4.56}, "e33_C_per_m2": {"r²SCAN+rVV10": -1.5, "r²SCAN": -1.36, "PBEsol": -1.41, "LDA": -1.57, "HSE06": -1.33}, "e31_C_per_m2": {"r²SCAN+rVV10": -1.67, "r²SCAN": -1.98, "PBEsol": -1.61, "LDA": -1.28, "HSE06": -2.03}, "e32_C_per_m2": {"r²SCAN+rVV10": -1.61, "r²SCAN": -1.63, "PBEsol": -1.53, "LDA": -1.47, "HSE06": -1.56}, "e15_C_per_m2": {"r²SCAN+rVV10": -0.24, "r²SCAN": -0.31, "PBEsol": -0.24, "LDA": -0.17, "HSE06": -0.32}, "e24_C_per_m2": {"r²SCAN+rVV10": 0.7, "r²SCAN": 0.69, "PBEsol": 0.74, "LDA": 0.75, "HSE06": 0.6}, "d33_pm_per_V": {"r²SCAN+rVV10": -2.4, "r²SCAN": -1.7, "PBEsol": -2.2, "LDA": -2.9, "HSE06": -1.6}, "d31_pm_per_V": {"r²SCAN+rVV10": -2.8, "r²SCAN": -4.2, "PBEsol": -2.8, "LDA": -1.3, "HSE06": -4.6}, "d32_pm_per_V": {"r²SCAN+rVV10": -2.2, "r²SCAN": -2.1, "PBEsol": -2.2, "LDA": -2.1, "HSE06": -1.8}, "d15_pm_per_V": {"r²SCAN+rVV10": -2.6, "r²SCAN": -3.6, "PBEsol": -2.8, "LDA": -1.8, "HSE06": -3.8}, "d24_pm_per_V": {"r²SCAN+rVV10": 7.6, "r²SCAN": 7.7, "PBEsol": 8.7, "LDA": 8.4, "HSE06": 6.5}, "d33f_pm_per_V": {"r²SCAN+rVV10": -3.93, "r²SCAN": -3.54, "PBEsol": -3.83, "LDA": -4.15, "HSE06": -3.37}, "C11_C22_C33_GPa": {"r²SCAN+rVV10": [386, 398, 385], "r²SCAN": [359, 396, 388], "PBEsol": [371, 382, 371], "LDA": [410, 402, 383], "HSE06": [355, 407, 398]}, "C23_C13_C12_GPa": {"r²SCAN+rVV10": [130, 114, 150], "r²SCAN": [128, 105, 138], "PBEsol": [127, 114, 147], "LDA": [136, 131, 167], "HSE06": [130, 102, 136]}, "C44_C55_C66_GPa": {"r²SCAN+rVV10": [92, 93, 132], "r²SCAN": [90, 86, 126], "PBEsol": [85, 87, 125], "LDA": [90, 96, 136], "HSE06": [93, 85, 126]}, "Hill_bulk_and_shear_moduli_GPa": {"r²SCAN+rVV10": [217, 113], "r²SCAN": [209, 110], "PBEsol": [211, 107], "LDA": [229, 113], "HSE06": [210, 111]}, "gap_eV": {"r²SCAN+rVV10": 4.18, "r²SCAN": 4.18, "PBEsol": 3.68, "LDA": 3.67, "HSE06": 5.36}, "lattice_constants_A": {"r²SCAN+rVV10": [5.25, 5.042, 5.065], "r²SCAN": [5.267, 5.053, 5.081], "PBEsol": [5.243, 5.036, 5.06], "LDA": [5.197, 4.998, 5.017], "HSE06": [5.258, 5.049, 5.076]}, "what_explains_them_in_r²SCAN+rVV10": {"volume_per_cation_site_A3": 33.52, "density_g_per_cm3": 8.533, "by_element": {"Lu": {"coordination": 6.8, "bond_A": 2.226, "bader_charge_e": 2.22, "mean_born_charge_e": 3.91, "shift_against_O_pm_per_MV_per_cm": 0.77, "shift_against_O_pm_per_percent_of_strain": -1.42}, "Hf": {"coordination": 6.7, "bond_A": 2.132, "bader_charge_e": 2.73, "mean_born_charge_e": 5.26, "shift_against_O_pm_per_MV_per_cm": 0.75, "shift_against_O_pm_per_percent_of_strain": -1.07}, "Zr": {"coordination": 6.8, "bond_A": 2.145, "bader_charge_e": 2.69, "mean_born_charge_e": 5.34, "shift_against_O_pm_per_MV_per_cm": 0.79, "shift_against_O_pm_per_percent_of_strain": -1.11}, "Ta": {"coordination": 6.6, "bond_A": 2.046, "bader_charge_e": 3.04, "mean_born_charge_e": 6.24, "shift_against_O_pm_per_MV_per_cm": 0.67, "shift_against_O_pm_per_percent_of_strain": -0.96}, "O": {"coordination": 3.4, "bond_A": 2.134, "bader_charge_e": -1.35, "mean_born_charge_e": -2.64}}, "largest_shear_stress_that_the_held_shape_leaves_GPa": 0.4, "anions'_mean_polar_shift_A": 0.287, "effective_polar_frequency_per_cm": 306, "ions'_part_of_the_permittivity_33": {"linear": 19.0, "between fields of ±1 MV/cm": 19.0}, "with_the_ions_clamped": {"e33_C_per_m2": 0.64, "C33_GPa": 438}, "ions'_part_of_e33_C_per_m2": {"linear": -2.14, "between strains of ±0.5%": -2.14}}}, "tetragonal (P4₂/nmc)": {"mean_static_permittivity": {"r²SCAN+rVV10": 60.0, "r²SCAN": 66.0, "PBEsol": 68.9, "LDA": 55.1, "HSE06": 44.9}, "static_permittivity's_principal_values": {"r²SCAN+rVV10": [19.6, 68.8, 91.7], "r²SCAN": [19.6, 78.1, 100.5], "PBEsol": [21.1, 77.2, 108.3], "LDA": [22.5, 64.0, 78.6], "HSE06": [19.4, 54.7, 60.5]}, "mean_optical_permittivity": {"r²SCAN+rVV10": 4.93, "r²SCAN": 4.89, "PBEsol": 5.37, "LDA": 5.41, "HSE06": 4.55}, "Hill_bulk_and_shear_moduli_GPa": {"r²SCAN+rVV10": [184, 59]}, "gap_eV": {"r²SCAN+rVV10": 4.19, "r²SCAN": 4.29, "PBEsol": 3.7, "LDA": 3.54, "HSE06": 5.7}, "lattice_constants_A": {"r²SCAN+rVV10": [5.192, 5.075, 5.068], "r²SCAN": [5.222, 5.086, 5.081], "PBEsol": [5.176, 5.07, 5.061], "LDA": [5.102, 5.032, 5.02], "HSE06": [5.233, 5.083, 5.082]}, "share_of_Hf_and_Zr_with_eight_bonds_of_those_that_vacancies_allow": {"r²SCAN+rVV10": 1.0, "r²SCAN": 1.0, "PBEsol": 1.0, "LDA": 1.0, "HSE06": 0.61}, "what_explains_them_in_r²SCAN+rVV10": {"volume_per_cation_site_A3": 33.39, "density_g_per_cm3": 8.566, "by_element": {"Lu": {"coordination": 7.6, "bond_A": 2.275, "bader_charge_e": 2.24, "mean_born_charge_e": 3.96, "shift_against_O_pm_per_MV_per_cm": 5.78}, "Hf": {"coordination": 6.5, "bond_A": 2.134, "bader_charge_e": 2.74, "mean_born_charge_e": 5.32, "shift_against_O_pm_per_MV_per_cm": 4.37}, "Zr": {"coordination": 6.7, "bond_A": 2.154, "bader_charge_e": 2.7, "mean_born_charge_e": 5.41, "shift_against_O_pm_per_MV_per_cm": 4.04}, "Ta": {"coordination": 4.9, "bond_A": 1.958, "bader_charge_e": 3.01, "mean_born_charge_e": 6.14, "shift_against_O_pm_per_MV_per_cm": 9.18}, "O": {"coordination": 3.2, "bond_A": 2.137, "bader_charge_e": -1.35, "mean_born_charge_e": -2.66}}, "anions'_mean_tetragonal_shift_along_a_b_c_A": [0.26, 0.07, 0.03], "effective_polar_frequency_per_cm": 177, "ions'_part_of_the_permittivity_33": {"linear": 80.9, "between fields of ±1 MV/cm": 111.3}}}, "monoclinic (P2₁/c)": {"mean_static_permittivity": {"r²SCAN+rVV10": 18.8, "r²SCAN": 19.2, "PBEsol": 19.7, "LDA": 18.7, "HSE06": 18.5}, "static_permittivity's_principal_values": {"r²SCAN+rVV10": [15.3, 19.8, 21.4], "r²SCAN": [15.7, 20.1, 21.8], "PBEsol": [16.1, 20.6, 22.6], "LDA": [15.2, 19.6, 21.5], "HSE06": [15.4, 19.1, 20.9]}, "mean_optical_permittivity": {"r²SCAN+rVV10": 4.76, "r²SCAN": 4.72, "PBEsol": 5.15, "LDA": 5.17, "HSE06": 4.4}, "Hill_bulk_and_shear_moduli_GPa": {"r²SCAN+rVV10": [177, 97]}, "gap_eV": {"r²SCAN+rVV10": 4.03, "r²SCAN": 4.02, "PBEsol": 3.5, "LDA": 3.5, "HSE06": 5.17}, "lattice_constants_A": {"r²SCAN+rVV10": [5.274, 5.111, 5.208], "r²SCAN": [5.314, 5.136, 5.203], "PBEsol": [5.284, 5.115, 5.194], "LDA": [5.227, 5.069, 5.161], "HSE06": [5.316, 5.142, 5.186]}, "what_explains_them_in_r²SCAN+rVV10": {"angles_deg": [90.0, 90.0, 99.2], "volume_per_cation_site_A3": 34.65, "density_g_per_cm3": 8.255, "by_element": {"Lu": {"coordination": 6.7, "bond_A": 2.218, "bader_charge_e": 2.21, "mean_born_charge_e": 3.87, "shift_against_O_pm_per_MV_per_cm": 0.47}, "Hf": {"coordination": 6.7, "bond_A": 2.127, "bader_charge_e": 2.72, "mean_born_charge_e": 5.19, "shift_against_O_pm_per_MV_per_cm": 0.53}, "Zr": {"coordination": 6.7, "bond_A": 2.14, "bader_charge_e": 2.68, "mean_born_charge_e": 5.27, "shift_against_O_pm_per_MV_per_cm": 0.54}, "Ta": {"coordination": 6.6, "bond_A": 2.045, "bader_charge_e": 3.04, "mean_born_charge_e": 6.27, "shift_against_O_pm_per_MV_per_cm": 0.59}, "O": {"coordination": 3.4, "bond_A": 2.131, "bader_charge_e": -1.35, "mean_born_charge_e": -2.6}}, "largest_shear_stress_that_the_held_shape_leaves_GPa": 0.5, "effective_polar_frequency_per_cm": 343, "ions'_part_of_the_permittivity_33": {"linear": 14.9, "between fields of ±1 MV/cm": 14.9}}}}, "changes": {"from": "Hf0.5Zr0.5O2, stress-free", "the polar phase's mean static permittivity": {"r²SCAN+rVV10": 0.2, "r²SCAN": 0.4, "PBEsol": 0.3, "LDA": 0.3, "HSE06": 0.3, "methods_agree_on_the_sign": "too close to tell"}, "the polar phase's e33, in C/m²": {"r²SCAN+rVV10": 0.02, "r²SCAN": 0.01, "PBEsol": 0.03, "LDA": 0.04, "HSE06": 0.02, "methods_agree_on_the_sign": "too close to tell"}, "the polar phase's d33 with its plane clamped, in pm/V": {"r²SCAN+rVV10": -0.05, "r²SCAN": -0.06, "PBEsol": -0.01, "LDA": 0.01, "HSE06": -0.05, "methods_agree_on_the_sign": "too close to tell"}, "the tetragonal phase's mean static permittivity": {"r²SCAN+rVV10": -0.2, "r²SCAN": -11.3, "PBEsol": 5.5, "LDA": 8.9, "HSE06": -18.0, "methods_agree_on_the_sign": "no"}, "the monoclinic phase's mean static permittivity": {"r²SCAN+rVV10": 0.3, "r²SCAN": 0.4, "PBEsol": 0.3, "LDA": 0.2, "HSE06": 0.4, "methods_agree_on_the_sign": "too close to tell"}}, "r²SCAN+rVV10_structure_of_the_polar_phase": {"cell_A": [[10.501, 0.0, 0.0], [0.0, 10.083, 0.0], [0.0, 0.0, 10.131]], "fractional_positions": {"Lu": "0.9857 0.9911 0.9994; 0.4847 0.4948 0.4998", "Hf": "0.9829 0.9908 0.5000; 0.0151 0.7602 0.2510; 0.9843 0.4914 0.4998; 0.0165 0.2575 0.7471; 0.7324 0.7598 0.5026; 0.7345 0.2582 0.4987; 0.5147 0.7575 0.7475; 0.5157 0.7597 0.2494; 0.4835 0.4921 0.9999; 0.5147 0.2601 0.7503; 0.2641 0.9903 0.2474; 0.2336 0.7577 0.9989; 0.2330 0.7593 0.4985; 0.2325 0.2572 0.0001", "Zr": "0.0155 0.7585 0.7489; 0.9864 0.4914 0.0000; 0.0183 0.2576 0.2492; 0.7659 0.9918 0.7517; 0.7661 0.9899 0.2509; 0.7359 0.7593 0.0029; 0.7659 0.4926 0.2495; 0.7334 0.2569 0.0025; 0.4840 0.9909 0.9991; 0.4853 0.9921 0.5026; 0.2646 0.9896 0.7508; 0.2660 0.4901 0.7496; 0.2669 0.4933 0.2505; 0.2354 0.2584 0.5005", "Ta": "0.7668 0.4898 0.7506; 0.5153 0.2601 0.2518", "O": "0.8647 0.8494 0.8711; 0.8814 0.8560 0.6235; 0.8675 0.8548 0.3768; 0.8774 0.8487 0.1292; 0.9300 0.5826 0.8114; 0.8128 0.5869 0.5769; 0.9330 0.5905 0.3211; 0.8149 0.5863 0.0668; 0.8594 0.3590 0.8700; 0.8830 0.3570 0.6258; 0.8651 0.3572 0.3761; 0.8845 0.3561 0.1234; 0.9293 0.0935 0.8111; 0.8141 0.0899 0.5648; 0.9322 0.0907 0.3210; 0.8099 0.0913 0.0734; 0.6162 0.8865 0.8745; 0.6326 0.9001 0.6253; 0.6167 0.8942 0.3755; 0.6311 0.8954 0.1250; 0.6870 0.6483 0.8136; 0.5686 0.6709 0.5719; 0.6823 0.6586 0.3234; 0.5677 0.6588 0.0701; 0.6189 0.3997 0.8723; 0.6435 0.3938 0.6303; 0.6146 0.3855 0.3692; 0.6298 0.3918 0.1264; 0.6771 0.1573 0.8262; 0.5652 0.1648 0.5692; 0.6778 0.1622 0.3160; 0.5598 0.1635 0.0783; 0.3669 0.8533 0.8747; 0.3830 0.8549 0.6251; 0.3663 0.8603 0.3737; 0.3843 0.8539 0.1238; 0.4352 0.5898 0.8197; 0.3104 0.5938 0.5731; 0.4309 0.5933 0.3106; 0.3158 0.5863 0.0642; 0.3689 0.3547 0.8777; 0.3797 0.3500 0.6278; 0.3702 0.3478 0.3682; 0.3887 0.3509 0.1272; 0.4336 0.0896 0.8171; 0.3156 0.0868 0.5651; 0.4374 0.0979 0.3122; 0.3139 0.0863 0.0660; 0.1214 0.8892 0.8712; 0.1318 0.8938 0.6228; 0.1151 0.8967 0.3743; 0.1376 0.8884 0.1282; 0.1789 0.6543 0.8230; 0.0629 0.6619 0.5656; 0.1827 0.6618 0.3196; 0.0636 0.6609 0.0693; 0.1143 0.3898 0.8747; 0.1307 0.3957 0.6241; 0.1176 0.3955 0.3756; 0.1367 0.3980 0.1238; 0.1828 0.1596 0.8196; 0.0660 0.1602 0.5690; 0.1851 0.1583 0.3190; 0.0696 0.1676 0.0730"}}, "notes_on_the_results": {"doubts": ["In HSE06 the tetragonal cell has distorted with the cell's own period, and only 61% of the Hf and Zr that could have eight bonds keep them. That can halve its permittivity. The other methods are in a less distorted form.", "The tetragonal phase's ions don't respond linearly to fields of ±1 MV/cm in r²SCAN+rVV10, so its linear values may hold only for much smaller ones."]}, "run_times": ["one phase's search with PET-MAD, and its r²SCAN+rVV10 relaxations in our DFT code, 6 runs (96 atoms): 174 to 540 s each on 8 vCPUs (AMD EPYC).", "r²SCAN+rVV10 relaxations and responses to fields and strains, for 3 phases, in our DFT code (96 atoms): 3,763 s on 16 vCPUs (AMD EPYC).", "the phases relaxed again in r²SCAN, in our DFT code, with steps from PET-MAD (96 atoms): 230 s on 8 vCPUs (AMD EPYC).", "r²SCAN relaxations and responses to fields and strains, for 3 phases, in our DFT code (96 atoms): 2,021 s on 16 vCPUs (AMD EPYC).", "the phases relaxed again in PBEsol, in our DFT code, with steps from PET-MAD (96 atoms): 180 s on 8 vCPUs (AMD EPYC).", "PBEsol relaxations and responses to fields and strains, for 3 phases, in our DFT code (96 atoms): 1,546 s on 16 vCPUs (AMD EPYC).", "the phases relaxed again in LDA, in our DFT code, with steps from PET-MAD (96 atoms): 215 s on 8 vCPUs (AMD EPYC).", "LDA relaxations and responses to fields and strains, for 3 phases, in our DFT code (96 atoms): 981 s on 16 vCPUs (AMD EPYC).", "HSE06 relaxations and responses to fields and strains, for 3 phases, in our DFT code (96 atoms): 467 s on one H200."]}